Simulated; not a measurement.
{"formula": "Cs2NaYbCl6", "space_group": "Fm-3m", "property": "effective masses", "method": {"name": "r²SCAN+rVV10 without spin–orbit coupling or phonons, as the bare bands' conductivity masses, averaged over each edge's carriers at 300 K", "program": "The DFT code and BoltzTraP2 26.3.1"}, "notes": ["The distance to the next band is the least at one k-point, among the states within 0.1 eV of the edge.", "The masses are averaged over magnetic domains.", "Spin–orbit coupling on its heavy atoms can change the masses markedly.", "Spin–orbit coupling splits a degenerate valence top, and in our tests on nine cubic crystals made the holes' density-of-states mass 1.8 times lighter.", "The moments are held in their order, which a real crystal may have lost at 300 K. Another order, even of nearly the same energy, can halve or double a heavy mass.", "Values are capped at 50 mₑ. A heavier mass is only rough, and the interpolation's noise can make it far too light.", "The remaining notes are on the crystal's structure and ground state.", "r²SCAN binds trivalent Yb too weakly, by about 0.6 eV for each Yb atom beyond its usual error, and divalent YbCl₂ by 0.4, in our tests against measurement. It also puts Yb's filled 4f levels too high, which narrows the gap of a compound of divalent Yb or closes it.", "Beside the open 4f shell of trivalent Ce, Eu or Yb, the gap in r²SCAN+rVV10 usually opens at the 4f levels, and was 4 to 8 times too narrow in our tests on five oxides.", "With spin–orbit coupling a gap in r²SCAN+rVV10 is usually too narrow, so it needn't be nearer the real one than the gap without.", "r²SCAN+rVV10 can choose the wrong magnetic order, or give one to a crystal that really has none."], "caution": "Some of these results are doubtful; see the notes after them.", "structure": {"cell": {"a": 10.569}, "sites": [["Cs", "8c", 0.25, 0.25, 0.25], ["Na", "4a", 0, 0, 0], ["Yb", "4b", 0.5, 0.5, 0.5], ["Cl", "24e", 0.2559, 0, 0]], "relaxed_in": "r²SCAN+rVV10", "starting_structure": "a calculated one from the Materials Project"}, "values": {"electron_mass_mₑ": "over 50", "electron_density_of_states_mass_mₑ": 16, "effective_density_of_conduction_states_at_300_K_per_cm3": 1.6e+21, "distance_to_the_next_conduction_band_of_its_spin_eV": "over 5", "hole_mass_mₑ": 4.9, "hole_density_of_states_mass_mₑ": 8.8, "effective_density_of_valence_states_at_300_K_per_cm3": 6.6e+20, "distance_to_the_next_valence_band_of_its_spin_eV": 0.0}, "ground_state": {"method": "r²SCAN+rVV10", "program": "dft", "energy_above_hull_meV_per_atom": 0, "magnetic_order": "antiferromagnetic", "kind_of_order_is_decided_in_this_method": false}, "notes_on_the_results": {"notes": ["Electrons: 210 mₑ in all directions. Their density-of-states mass, with all bands and valleys, is 15.7 mₑ. At the edge's own wavevector, the next band of its spin lies 5.37 eV higher. Among the states within 0.1 eV of the edge, that vertical distance falls to about 5.24 eV.", "Two bands of one spin meet at the valence top.", "The gap of these bands, 0.76 eV, is well under HSE06's, 3.69, so their edges may be other states than the real ones, or have other shapes.", "The magnetic cell is twice as large as the crystal's primitive cell. That folds the bands, so the next band can be the same one, brought from another wavevector.", "The remaining notes are on the crystal's structure and ground state.", "The magnetic order is undecided, since the lowest states are too close to rank with confidence. The spins lie 7.5 Å or more apart and hardly couple, so they would be paramagnetic at all but the lowest temperatures.", "A distortion to a lower symmetry strains the crystal by up to 0.5%, which is averaged out in the structure that is given."], "on_the_method": {"known_error": "We have no test on magnets or on bands as narrow as its electrons' and holes', whose masses depend strongly on the functional, and whose real carriers often hop as small polarons."}}, "run_times": {"this_property": ["r²SCAN+rVV10 single point with band energies, 5 runs (20 atoms, 64 k-points, spin-polarised): from 37 s (bands at 16 k-points) to 4.2 min (bands at 320 k-points) on 16 vCPUs (AMD EPYC), summing to 13 min.", "BoltzTraP2, band interpolation and Boltzmann transport (20 atoms, 30 bands, 351 irreducible k-points): 7 s on 4 vCPUs (AMD EPYC).", "Together these used 3.5 vCPU-hours."]}}